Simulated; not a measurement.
{"formula": "Al17O21N3", "space_group": "P1", "property": "self-trapping of a carrier as a small polaron", "of": {"carrier": "electron"}, "method": {"name": "r²SCAN supercell at one k-point, searched from several distortions in PBEsol, with the carrier's self-interaction avoided by taking its energy from an orbital of the distorted, neutral cell and its forces from a run with a twentieth of it, and corrected for the cell's size", "program": "VASP 6.6.1, with our DFT code for the permittivities, and pydefect 0.10.1 for the correction", "known_error": "In 34 cases in oxides and halides, of which only three were free holes, it agreed with measurement on whether a carrier traps itself."}, "notes": ["The remaining notes are on the crystal's structure and ground state.", "The gap in r²SCAN is typically 20 to 30% too narrow, by our tests."], "caution": "Some of these results are doubtful; see the notes after them.", "values": {"trapping_energy_eV": null}, "structure": {"cell": {"a": 5.656, "b": 7.923, "c": 9.643, "alpha": 66.24, "beta": 73, "gamma": 89.6}, "sites": [["Al", "1a", 0, 0, 0], ["Al", "1a", 0.0035, 0.9971, 0.5058], ["Al", "1a", 0.0824, 0.7012, 0.8335], ["Al", "1a", 0.1705, 0.1707, 0.6706], ["Al", "1a", 0.1809, 0.6571, 0.1637], ["Al", "1a", 0.2632, 0.6252, 0.5082], ["Al", "1a", 0.3358, 0.3366, 0.8489], ["Al", "1a", 0.3517, 0.3309, 0.3306], ["Al", "1a", 0.419, 0.0327, 0.1677], ["Al", "1a", 0.5026, 0.9963, 0.5072], ["Al", "1a", 0.5951, 0.9652, 0.8413], ["Al", "1a", 0.6521, 0.6619, 0.6833], ["Al", "1a", 0.6692, 0.6589, 0.1627], ["Al", "1a", 0.744, 0.3687, 0.505], ["Al", "1a", 0.8243, 0.3295, 0.8465], ["Al", "1a", 0.8287, 0.8228, 0.3447], ["Al", "1a", 0.9233, 0.294, 0.1779], ["O", "1a", 0.0096, 0.2475, 0.0021], ["O", "1a", 0.0145, 0.2391, 0.5029], ["O", "1a", 0.1456, 0.904, 0.1723], ["O", "1a", 0.1682, 0.4164, 0.1891], ["O", "1a", 0.1678, 0.4046, 0.6833], ["O", "1a", 0.1694, 0.9242, 0.6612], ["O", "1a", 0.3206, 0.089, 0.843], ["O", "1a", 0.3272, 0.0814, 0.3427], ["O", "1a", 0.338, 0.5754, 0.8327], ["O", "1a", 0.3429, 0.5828, 0.3256], ["O", "1a", 0.4944, 0.7577, 0.0202], ["O", "1a", 0.504, 0.2407, 0.9958], ["O", "1a", 0.6619, 0.4175, 0.6837], ["O", "1a", 0.6679, 0.4205, 0.1813], ["O", "1a", 0.6804, 0.9111, 0.6662], ["O", "1a", 0.6897, 0.9046, 0.1726], ["O", "1a", 0.8415, 0.0676, 0.3468], ["O", "1a", 0.8399, 0.5764, 0.8219], ["O", "1a", 0.8477, 0.5951, 0.326], ["O", "1a", 0.9982, 0.7589, 0.5003], ["O", "1a", 1.0001, 0.7455, 0.0138], ["N", "1a", 0.4823, 0.2355, 0.5063], ["N", "1a", 0.5239, 0.7585, 0.506], ["N", "1a", 0.8615, 0.0944, 0.8359]], "relaxed_in": "r²SCAN", "starting_structure": "a calculated one from the Materials Project"}, "ground_state": {"method": "r²SCAN", "program": "our DFT code", "energy_above_hull_meV_per_atom": 52, "magnetic_order": "none"}, "notes_on_the_results": {"notes": ["The supercell has 82 atoms, and its images lie 9.6 Å apart. In that cell, at one mean-value k-point, away from Γ, VASP relaxed four starting distortions with PBEsol, and then with r²SCAN the lowest that stayed localised and the likeliest that didn't. In r²SCAN, at that k-point, the undistorted cell's lowest empty orbital is 56% on O, 37% on Al and 7% on N, counting only what lies within spheres about the atoms, which would miss much of it if it is s-like. The electron's level is the energy of the lowest empty orbital of the distorted, neutral cell.", "The numbers below aren't settled, and the electron may not be trapped at all, since it is spread over many atoms, and bound only by the correction for the cell's size.", "A localised electron gains only 0.02 eV over a free one at the conduction-band bottom, which is too little to tell whether it traps itself. Its level lies 2.16 eV below that edge, and the distortion costs 2.14 eV of that. But little of this electron lies on any one atom. Beside defects, such electrons came out up to 1 eV deeper than in HSE06, so it may really be free.", "16% of its orbital is on one Al, with 13% on another Al and 54% in all on six O nearby. The first Al's bond to N, of 1.82 Å, lengthens by 0.12 Å, and its 3 bonds to O, of 1.85 Å, lengthen by 0.04 Å. The Al moves 0.21 Å relative to those neighbours.", "These energies already include pydefect's correction for the cell's small size, mostly for the ions' polarisation beyond it. It lowers the electron's energy by 0.48 eV and deepens its level by 0.93 eV, but those parts depend on the supercell, and only the totals belong to the crystal. The correction uses a high-frequency permittivity of 3.2, and a static permittivity of 8.9 to 9.5 by axis.", "A lower state may have been missed, since the starting structures covered three of the 17 sites of Al.", "Hopping barrier: not settled, since the carrier's equivalent sites lie too far apart for this cell."]}, "run_times": {"this_property": ["Our DFT code, r²SCAN single point (41 atoms, 36 k-points): 31 s on 4 vCPUs (Intel Xeon 6975P-C).", "Our DFT code, r²SCAN DFPT Γ-point phonons, permittivity and Born charges with their ground state (41 atoms, 36 k-points, further k-points of its own for the field's response): 2.4 min on 16 vCPUs (AMD EPYC).", "pydefect, finite-size charge corrections, 4 runs: 3 to 4 s each on 4 vCPUs (AMD EPYC), summing to 14 s."]}}